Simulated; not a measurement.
{"formula": "In2TaNb2S6", "space_group": "R32", "property": "orbital make-up of the electronic states", "method": {"name": "r²SCAN+rVV10, with Löwdin's projections of the states", "program": "our DFT code", "known_error": "In our tests on 61 crystals, our DFT code and VASP agreed within 0.05 eV on a centre and 1 point on a share nine times in ten, but another choice of orbitals often changes a share by 10 to 60% of itself, and typically moves a centre by 0.1 eV, or by 0.3 for an early metal's d and 0.7 for a metal's p."}, "notes": ["Our DFT code projects the states on free atoms' orbitals, made orthogonal by Löwdin's method, and our own script averages over energy, so counts and shares are approximate.", "A shell's centre is the mean energy of the middle 80% of its filled states, over all its element's atoms, and its marks are the means around their 10% and 90% points. Its count includes its share of the bonds, so a formally empty shell has one too.", "Energies are from the Fermi level, and states are counted down to −17 eV. A shell may have gaps between its marks, so its centre is a mean and needn't be a level. Weight in a distant band can pull a mark far out, and the centre too.", "Densities of states are of both spins, and are converged to about 5%, except beside narrow peaks and in dips. Those at the Fermi level are averaged over about 0.1 eV, so beside a steep edge they take in its tail.", "The rest of the states lies in shells that aren't named, such as most elements' outer s, or in no orbital, as between the atoms. Most metals' empty p shells aren't projected on, so their neighbours' counts and shares take in part of that weight.", "These states are calculated without spin–orbit coupling, which would split In 5p and Ta 5d."], "values": {"filled_shells": {"In 5s": {"electrons_per_atom": 1.6, "centre_eV": -3.74, "lower_mark_eV": -7.1, "upper_mark_eV": -1.1}, "In 5p": {"electrons_per_atom": 1.2, "centre_eV": null, "lower_mark_eV": null, "upper_mark_eV": -1.1}, "Ta 5d": {"electrons_per_atom": 3.9, "centre_eV": null, "lower_mark_eV": null, "upper_mark_eV": -0.4}, "Nb 4d": {"electrons_per_atom": 4.2, "centre_eV": null, "lower_mark_eV": null, "upper_mark_eV": -0.4}, "S 3p": {"electrons_per_atom": 4.4, "centre_eV": -3.82, "lower_mark_eV": -6.0, "upper_mark_eV": -1.9}}, "states_at_the_fermi_level_per_eV_per_atom": 0.26, "mean_states_per_eV_per_atom_in_ranges_from_the_fermi_level": {"−1.5 to 0 eV": 0.42, "−0.3 to 0 eV": 0.32, "0 to 0.3 eV": 0.2, "0 to 1.5 eV": 0.18}, "shares_at_the_fermi_level_percent": {"Nb 4d": 53, "Ta 5d": 22, "S 3p": 15, "In 5p": 4, "In 5s": 2, "the rest": 4}, "states_at_the_fermi_level_per_eV_per_atom_of_its_element": {"In 5s": 0.033, "In 5p": 0.051, "Ta 5d": 0.63, "Nb 4d": 0.76, "S 3p": 0.073}}, "structure": {"cell": {"a": 5.795, "c": 24.474}, "sites": [["In", "6c", 0, 0, 0.1493], ["Ta", "3a", 0, 0, 0], ["Nb", "6c", 0, 0, 0.3331], ["S", "18f", 0.0011, 0.3336, 0.0635]], "relaxed_in": "r²SCAN+rVV10", "starting_structure": "a calculated one, made by putting other elements into a structure from the Materials Project or the Crystallography Open Database and relaxing it with the learned potential PET-OMat"}, "ground_state": {"method": "r²SCAN+rVV10", "program": "our DFT code", "energy_above_hull_meV_per_atom": 16, "magnetic_order": "none"}, "notes_on_the_results": {"notes": ["Part of In 5p lies far down, among the s bands, which pull its lower mark down to −13.7 eV, and can pull its centre too, which comes out at −4.97 eV, so neither is given as a value.", "Part of Ta 5d lies far down, among the s bands, which pull its lower mark down to −9.8 eV, and can pull its centre too, which comes out at −3.26 eV, so neither is given as a value.", "Part of Nb 4d lies far down, among the s bands, which pull its lower mark down to −9.1 eV, and can pull its centre too, which comes out at −3.03 eV, so neither is given as a value.", "Within 1.5 eV of the Fermi level the density of states, per eV and atom and averaged over about 0.1 eV, is highest (0.85) at −0.60 eV. It stays above half of that from −0.83 to −0.33 eV. Within 1.5 eV of the Fermi level it is lowest (0.018) at +0.95 eV."]}, "run_times": {"this_property": ["Our DFT code, r²SCAN+rVV10 single point with density of states (11 atoms, 7×7×7 k-mesh, 14×14×14 k-mesh for the density of states): 65 s on 16 vCPUs (AMD EPYC)."]}}